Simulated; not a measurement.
{"formula": "Ba3Sr3Mo2N8", "space_group": "P2_12_12_1", "property": "electric field gradients and quadrupole couplings", "method": {"name": "r²SCAN", "program": "dft", "known_error": "In our tests on 74 crystals, 83 quadrupole couplings of various elements lay typically 10% from the measured ones, and within 25% four times in five, though small ones can be far off."}, "notes": ["The gradients are for atoms at rest. Vzz is the tensor's principal value of largest size. A coupling is the size of eQVzz/h, for the isotope's tabulated quadrupole moment Q (Stone, IAEA, INDC(NDS)-0833, 2021). A site's number counts its element's sites in the structure's order.", "The remaining notes are on the crystal's structure and ground state.", "The gap in r²SCAN is typically 20 to 30% too narrow, by our tests."], "caution": "Some of these results are doubtful; see the notes after them.", "structure": {"cell": {"a": 9.938, "b": 10.598, "c": 11.959}, "sites": [["Ba", "4a", 0.0574, 0.0213, 0.3658], ["Ba", "4a", 0.0595, 0.5235, 0.6303], ["Ba", "4a", 0.1201, 0.7223, 0.8962], ["Sr", "4a", 0.1276, 0.2166, 0.111], ["Sr", "4a", 0.2178, 0.1261, 0.6464], ["Sr", "4a", 0.2178, 0.6256, 0.3552], ["Mo", "4a", 0.0496, 0.3481, 0.361], ["Mo", "4a", 0.0496, 0.8463, 0.6327], ["N", "4a", 0.0467, 0.9827, 0.0775], ["N", "4a", 0.0491, 0.4762, 0.9319], ["N", "4a", 0.068, 0.243, 0.7865], ["N", "4a", 0.0674, 0.7445, 0.2196], ["N", "4a", 0.1281, 0.2498, 0.4725], ["N", "4a", 0.1329, 0.7468, 0.525], ["N", "4a", 0.181, 0.4059, 0.262], ["N", "4a", 0.1801, 0.9081, 0.7312]], "relaxed_in": "r²SCAN", "starting_structure": "a guess, made by putting other elements into another crystal's structure, and relaxing or resizing it with learned potentials"}, "values": {"sites": {"Ba1": {"Vzz_1e21_V_per_m2": 8.38, "asymmetry": 0.39, "isotope": "137Ba", "quadrupole_coupling_size_MHz": 47.8, "highest_NQR_line_MHz": 24.5}, "Ba2": {"Vzz_1e21_V_per_m2": 6.64, "asymmetry": 0.44, "isotope": "137Ba", "quadrupole_coupling_size_MHz": 37.9, "highest_NQR_line_MHz": 19.6}, "Ba3": {"Vzz_1e21_V_per_m2": -13.8, "asymmetry": 0.49, "isotope": "137Ba", "quadrupole_coupling_size_MHz": 78.6, "highest_NQR_line_MHz": 40.8}, "Sr1": {"Vzz_1e21_V_per_m2": -6.37, "asymmetry": 0.82, "isotope": "87Sr", "quadrupole_coupling_size_MHz": 47.0, "highest_NQR_line_MHz": 7.39}, "Sr2": {"Vzz_1e21_V_per_m2": 5.47, "asymmetry": 0.89, "isotope": "87Sr", "quadrupole_coupling_size_MHz": 40.3, "highest_NQR_line_MHz": 6.27}, "Sr3": {"Vzz_1e21_V_per_m2": 5.84, "asymmetry": 0.6, "isotope": "87Sr", "quadrupole_coupling_size_MHz": 43.0, "highest_NQR_line_MHz": 6.96}, "Mo1": {"Vzz_1e21_V_per_m2": -2.18, "asymmetry": 0.57, "isotope": "95Mo", "quadrupole_coupling_size_MHz": 1.16, "highest_NQR_line_MHz": 0.329}, "Mo2": {"Vzz_1e21_V_per_m2": -2.58, "asymmetry": 0.2, "isotope": "95Mo", "quadrupole_coupling_size_MHz": 1.37, "highest_NQR_line_MHz": 0.408}, "N1": {"Vzz_1e21_V_per_m2": -2.01, "asymmetry": 0.71, "Vzz_axis": "towards a neighbouring Mo", "isotope": "14N", "quadrupole_coupling_size_MHz": 0.991, "highest_NQR_line_MHz": 0.921}, "N2": {"Vzz_1e21_V_per_m2": -2.16, "asymmetry": 0.92, "Vzz_axis": "towards a neighbouring Mo", "isotope": "14N", "quadrupole_coupling_size_MHz": 1.07, "highest_NQR_line_MHz": 1.05}, "N3": {"Vzz_1e21_V_per_m2": -1.9, "asymmetry": 0.84, "Vzz_axis": "towards a neighbouring Mo", "isotope": "14N", "quadrupole_coupling_size_MHz": 0.94, "highest_NQR_line_MHz": 0.903}, "N4": {"Vzz_1e21_V_per_m2": -2.03, "asymmetry": 0.6, "Vzz_axis": "towards a neighbouring Mo", "isotope": "14N", "quadrupole_coupling_size_MHz": 1.0, "highest_NQR_line_MHz": 0.902}, "N5": {"Vzz_1e21_V_per_m2": 1.77, "asymmetry": 0.65, "Vzz_axis": "at 85° to its shortest bond (to Mo)", "isotope": "14N", "quadrupole_coupling_size_MHz": 0.872, "highest_NQR_line_MHz": 0.796}, "N6": {"Vzz_1e21_V_per_m2": -2.03, "asymmetry": 0.46, "Vzz_axis": "towards a neighbouring Mo", "isotope": "14N", "quadrupole_coupling_size_MHz": 1.0, "highest_NQR_line_MHz": 0.868}, "N7": {"Vzz_1e21_V_per_m2": 1.18, "asymmetry": 0.67, "Vzz_axis": "at 83° to its shortest bond (to Mo)", "isotope": "14N", "quadrupole_coupling_size_MHz": 0.584, "highest_NQR_line_MHz": 0.536}, "N8": {"Vzz_1e21_V_per_m2": 1.3, "asymmetry": 0.61, "Vzz_axis": "at 82° to its shortest bond (to Mo)", "isotope": "14N", "quadrupole_coupling_size_MHz": 0.645, "highest_NQR_line_MHz": 0.582}}}, "ground_state": {"method": "r²SCAN", "program": "dft", "energy_above_hull_meV_per_atom": 0, "magnetic_order": "none"}, "notes_on_the_results": {"notes": ["By Löwdin's projections, N2's p orbital along the axis of Vzz holds 1.37 electrons, and the two across it 1.37 each on average; N4's p orbital along the axis of Vzz holds 1.38 electrons, and the two across it 1.38 each on average; N6's p orbital along the axis of Vzz holds 1.38 electrons, and the two across it 1.38 each on average. These counts move charge from anions to cations, so they compare only between sites with like neighbours, and to about 0.03 electron. In our tests an imbalance of under 0.2 electron followed the gradient poorly.", "Where the asymmetry is near 1, Vzz's sign and axis say little."]}, "run_times": {"this_property": ["r²SCAN single point with electric field gradients (64 atoms, 36 k-points): 49 s on 16 vCPUs (AMD EPYC).", "r²SCAN single point (64 atoms, 36 k-points): 3.1 min on 16 vCPUs (Intel Xeon).", "Together these used 63 vCPU-minutes."]}}